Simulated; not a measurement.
{"formula": "RbKAl2Sn2", "space_group": "P4mm", "property": "relaxed structure and formation energy", "method": {"name": "r²SCAN", "program": "dft", "known_error": "On alloys and other crystals with few anions or none in our tests, it missed measured formation enthalpies by 0.05 eV per atom and volumes by 1.5% on average. Its competing phases and elements may have used any of our builds. Put on one zero, their energies agreed within 0.13 meV per atom in nine of ten, but about one magnetic run in fifty ended in another state."}, "notes": ["A learned potential took the relaxation's first steps, and DFT finished it. No distortion of lower symmetry was looked for, except any that an order of spins or orbitals brings, so the crystal may be unstable against one.", "The values with spin–orbit coupling rest on a further run, with no atom moved. All the others leave it out.", "The hull is built from a list of measured and predicted phases of these elements, in the same method. Most of those were relaxed by a learned potential and then loosely by DFT, which in a few left the potential's cell as it was.", "The states at the Fermi level are averaged over about 0.1 eV.", "A label such as Sn1 counts that element's sites, in the structure's order.", "The formation energy is relative to bcc Rb, bcc K, fcc Al and grey Sn.", "Our list of phases has no other structure of this formula, so none was compared.", "r²SCAN puts grey tin, the reference for Sn, about 0.1 eV per atom too far below white tin, the metal (against the real difference in Mehl et al., arXiv:2010.07168). So a metal's formation energy can be about 0.1 eV too high for each Sn atom, as our fit to measured intermetallics also finds, with a wide scatter. That changes its energy above the hull only where elemental Sn is a competing phase."], "structure": {"cell": {"a": 4.616, "c": 8.834}, "sites": [["Rb", "1a", 0, 0, 0], ["K", "1b", 0.5, 0.5, 0.3131], ["Al", "2c", 0.5, 0, 0.6444], ["Sn", "1a", 0, 0, 0.4555], ["Sn", "1b", 0.5, 0.5, 0.8315]], "relaxed_in": "r²SCAN", "before_relaxation": {"source": "a calculated one from the Open Quantum Materials Database", "space_group": "P4mm", "cell": {"a": 4.624, "c": 8.989}, "sites": [["Rb", "1a", 0, 0, 0], ["K", "1b", 0.5, 0.5, 0.314], ["Al", "2c", 0.5, 0, 0.6428], ["Sn", "1a", 0, 0, 0.453], ["Sn", "1b", 0.5, 0.5, 0.8305]]}}, "values": {"formation_energy_eV_per_atom": -0.216, "energy_above_hull_meV_per_atom": 33, "cohesive_energy_eV_per_atom": 2.77, "band_gap_eV": 0.0, "states_at_fermi_level_per_eV_per_atom": 0.18, "unenhanced_sommerfeld_coefficient_mJ_per_K2_per_mol_of_atoms": 0.41, "density_g_per_cm3": 3.67, "volume_Å3_per_atom": 31.36, "magnetic_order": "none", "formation_energy_with_spin_orbit_eV_per_atom": -0.217, "band_gap_with_spin_orbit_eV": 0.0, "states_at_fermi_level_with_spin_orbit_per_eV_per_atom": 0.15, "dimensions_of_bonding": 3, "is_polar": true, "nearest_neighbours_Å": {"Al–Sn": 2.84, "K–Sn": 3.5, "Rb–Sn": 3.59}, "neighbours": {"Rb": "5 Sn (4 at 3.59 and 1 at 4.02 Å), 4 Al at 3.90 Å and 4 K at 4.28 Å [1 more Sn at 4.81 Å]", "K": "5 Sn (4 at 3.50 and 1 at 4.25 Å), 4 Al at 3.73 Å and 4 Rb at 4.28 Å [1 more Sn at 4.58 Å]", "Al": "4 Sn (2 at 2.84 and 2 at 2.85 Å), 4 Al at 3.26 Å, 2 K at 3.73 Å and 2 Rb at 3.90 Å", "Sn1": "4 Al at 2.85 Å, 4 K at 3.50 Å and 1 Rb at 4.02 Å [1 more Rb at 4.81 Å]", "Sn2": "4 Al at 2.84 Å, 4 Rb at 3.59 Å and 1 K at 4.25 Å [1 more K at 4.58 Å]"}, "lowest_mixture_of_other_formulas": [{"formula": "KSn", "space_group": "I4_1/acd", "share_of_atoms": 0.333, "formation_energy_eV_per_atom": -0.374, "structure_is_from": "the Materials Project"}, {"formula": "RbSn", "space_group": "I4_1/acd", "share_of_atoms": 0.333, "formation_energy_eV_per_atom": -0.374, "structure_is_from": "the Materials Project"}, {"formula": "Al", "share_of_atoms": 0.333}], "energy_above_that_mixture_meV_per_atom": 33}, "notes_on_the_results": {"notes": ["No moments survive from a start with parallel spins.", "It has no gap, as the valence and conduction bands overlap, by at least 0.68 eV.", "With spin–orbit coupling it has no gap, as the valence and conduction bands overlap by at least 0.43 eV. Without it there is none, as they overlap by at least 0.68 eV. The two overlaps come from different k-points, so a change in them needn't all be the coupling's."]}, "run_times": {"relaxation_and_ground_state": ["The learned potential PET-MAD, first guess at the structure, which DFT may not use (6 atoms): 9 s on 4 vCPUs (Intel Xeon).", "r²SCAN single point, 4 runs (6 atoms): from 7 s (192 k-points, light settings) to 24 s (486 k-points) on 4 vCPUs (Intel Xeon), summing to 65 s.", "r²SCAN relaxation (6 atoms, 192 k-points, 6 steps): 21 s on 4 vCPUs (Intel Xeon).", "r²SCAN relaxation (6 atoms, 486 k-points, 5 steps): 16 s on 16 vCPUs (Intel Xeon).", "r²SCAN single point with band energies, 3 runs (6 atoms, 216 k-points): from 8 s (bands at 10 k-points) to 24 s (bands at 126 k-points) on 4 vCPUs (Intel Xeon), summing to 43 s.", "r²SCAN single point with band energies (6 atoms, 216 k-points, bands at 365 k-points): 16 s on 16 vCPUs (Intel Xeon).", "r²SCAN single point with density of states (6 atoms, 128 k-points, 1,024-point k-mesh for the density of states): 14 s on 4 vCPUs (Intel Xeon).", "r²SCAN+SOC single point with density of states (6 atoms, 128 k-points, 1,024-point k-mesh for the density of states): 14 s on 16 vCPUs (Intel Xeon).", "r²SCAN+SOC single point with band energies (6 atoms, 128 k-points, bands at 13 k-points): 36 s on 4 vCPUs (Intel Xeon).", "Together these used 25 vCPU-minutes."]}}